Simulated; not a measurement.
{"formula": "Tl2ReCl6", "space_group": "Fm-3m", "property": "refractive index and optical absorption", "method": {"name": "r²SCAN+rVV10 by independent particles, moved to HSE06's gap, without excitons, local fields, phonons or spin–orbit coupling", "program": "dft", "known_error": "We have no test on magnets, and in our tests on 54 other crystals with direct gaps over 1.2 eV, it missed the refractive index measured below the gap by 3% on average."}, "notes": ["Spin–orbit coupling, which is left out, may change the gap and this spectrum.", "The onsets share the error of HSE06's gap. In our one test on a magnet of a 4d or 5d metal HSE06's gap was about 2 eV wider than the measured one, and in 44 magnetic insulators of 3d metals it missed by 0.7 eV on average.", "The remaining notes are on the crystal's structure and ground state.", "Without a U, the gap in r²SCAN+rVV10 of a compound with moments on an open d shell can be several times too narrow.", "The magnetic orders were compared without spin–orbit coupling, which is strong on Re, and can change which is lowest.", "r²SCAN+rVV10 can choose the wrong magnetic order, or give one to a crystal that really has none."], "caution": "Some of these results are doubtful; see the notes after them.", "values": {"refractive_index_at_long_wavelengths": 2.09, "electronic_permittivity": 4.37, "refractive_index_at_589_nm": 2.17, "abbe_number": 16, "onset_of_direct_absorption_at_1_per_μm_eV": 3.1, "onset_above_band_gap_eV": 0.43, "onset_of_direct_absorption_at_10_per_μm_eV": 3.16, "direct_absorption_at_589_nm_per_μm": 0, "efficiency_of_an_ideal_solar_cell_0.5_μm_thick_by_direct_absorption_percent": 1.9}, "structure": {"cell": {"a": 9.74}, "sites": [["Tl", "8c", 0.25, 0.25, 0.25], ["Re", "4a", 0, 0, 0], ["Cl", "24e", 0.2419, 0, 0]], "relaxed_in": "r²SCAN+rVV10", "starting_structure": "a calculated one, made by putting other elements into a structure from the Materials Project or the Crystallography Open Database and relaxing it with the learned potential PET-OMat"}, "ground_state": {"method": "r²SCAN+rVV10", "program": "dft", "energy_above_hull_meV_per_atom": 0, "magnetic_order": "antiferromagnetic"}, "notes_on_the_results": {"notes": ["Every transition is moved up by 1.08 eV, which makes the least direct gap 3.03 eV, as in HSE06. The band gap in HSE06 is 2.67 eV, and without phonons nothing is absorbed between the two.", "The transition across r²SCAN+rVV10's least direct gap is forbidden or nearly so: its Kane energy 2|p|²/m is under 0.01 eV. The first transition at that point whose mean Kane energy is 1 eV or more lies 1.58 eV higher.", "Up to 10 eV, the mean ε₂, smoothed by 0.1 eV, has peaks of 1.8 at 3.2 eV, 4.2 at 4.8 eV, 7.1 at 7.4 eV and 7.0 at 8.1 eV.", "Sunlight (AM1.5G) offers 4.3 mA/cm² above the band gap of 2.67 eV, of which a film 500 nm thick on a mirror, with no reflection at its front, absorbs 0.9 by direct transitions. With only the radiative loss of a perfect absorber with that gap, a film's efficiency would be 1.9%. With so indirect a gap a real film also absorbs with a phonon's help, as silicon does, and could be far more efficient.", "In a magnet one shift for all transitions is crude, and those within an ion's own shell, which colour many such crystals, are missing. Its magnetic order, with its orbitals, has less symmetry than the given structure, and so adds to any difference between polarisations. Domains, or warmth, would average that part out. With Tl, spin–orbit coupling could lower the edge by anything from almost nothing to about 1.2 eV, and no value from this spectrum is corrected for that. If p, d or f levels of Tl and Re form a band edge, spin–orbit coupling mixes them, which can brighten a weak or forbidden transition, though not one that parity forbids.", "The order of its spins splits polarisations that the given structure makes alike, so the spread of the onsets is unsure, and the birefringence may owe something to that order.", "The remaining notes are on the crystal's structure and ground state.", "In its magnetic order, a distortion strains the crystal by up to 0.2%, which is averaged out in the structure that is given."]}, "run_times": {"this_property": ["HSE06 single point with band energies (18 atoms, 3×3×3 k-mesh, bands at 6 k-points, spin-polarised): 54 s on 16 vCPUs (Intel Xeon).", "r²SCAN+rVV10 single point with independent-particle optics (18 atoms, 108 k-points, 177 bands, k·p interpolation between the k-points, spin-polarised): 1.9 min on 16 vCPUs (Intel Xeon).", "r²SCAN+rVV10 single point with independent-particle optics (18 atoms, 108 k-points, 1 k-point for the optics, 42 empty bands, spin-polarised): 32 s on 16 vCPUs (Intel Xeon).", "Together these used 53 vCPU-minutes."]}}